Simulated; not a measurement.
{"formula": "RhCuSb6", "space_group": "C2/m", "property": "Bader charges", "method": {"name": "r²SCAN+rVV10, with Bader's analysis of the density", "program": "our DFT code", "known_error": "In our tests on over 100 crystals, our DFT code's and VASP's mean charges of an element differed by 0.01 e in the median, and by about 0.3 e at most, in perchlorates, where our DFT code's match a calculation with all the electrons."}, "notes": ["Sites are numbered by element in the order of the structure's list, and are given only where an element's atoms differ by 0.05 e or more.", "A Bader charge is not an oxidation state: in a salt it's usually smaller, and in an alloy it also counts how the atoms share the space.", "Our own script averages the atoms' charges, and gives any maximum of the density on a bond between two like atoms of a non-metal or metalloid to those atoms.", "Electrons between the atoms, as in an electride, count as an atom's unless the density has a maximum there.", "The values leave out spin–orbit coupling."], "values": {"mean_charges_e": {"Rh": -0.61, "Cu": -0.06, "Sb": 0.11}, "charges_of_unlike_sites_e": {"Sb1": 0.01, "Sb2": 0.22, "Sb3": 0.11, "Sb4": 0.11}, "mean_basin_volumes_Å3": {"Rh": 19.9, "Cu": 14.8, "Sb": 27.8}}, "structure": {"cell": {"a": 13.166, "b": 9.287, "c": 9.348, "beta": 134.68}, "sites": [["Rh", "4e", 0.25, 0.25, 0], ["Cu", "4f", 0.25, 0.25, 0.5], ["Sb", "4i", 0.1531, 0, 0.3111], ["Sb", "4i", 0.1613, 0, 0.0096], ["Sb", "8j", 0.0015, 0.3444, 0.8444], ["Sb", "8j", 0.1543, 0.158, 0.6568]], "relaxed_in": "r²SCAN+rVV10", "starting_structure": "a calculated one from the Alexandria database"}, "ground_state": {"method": "r²SCAN+rVV10", "program": "our DFT code", "energy_above_hull_meV_per_atom": 76, "magnetic_order": "none"}, "run_times": {"this_property": ["Our DFT code, r²SCAN+rVV10 single point with Bader charges (16 atoms, 6×6×6 k-mesh): 48 s on 16 vCPUs (Intel Xeon)."]}}